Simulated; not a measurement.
{"series": "Wet etching by water, with 1 further water molecule: Si–OSiH₃, with OH or CH₃ on the centre", "what_changes": "the number of CH₃ groups on the centre", "about": "These values are gathered from the members' own records, and the series may have further members that aren't given here. A pair of members is compared in the methods that have both. The methods disagree on it if two put it in opposite orders, each by more than any stated margin, and it's otherwise too close to tell if one is within that margin. Signs are counted likewise. A percentage is null where the mean size is within the margin. Agreement between methods doesn't show that they're right.", "quantities": [{"quantity": "the free-energy barrier at 25 °C, in kJ/mol, as the largest rise from the separate reactants, their complex or an intermediate", "methods_and_checks": ["Each cluster is a free molecule, whose name gives the bond that breaks after a dash, or as atoms 1 and 2 of its SMILES, and one step's rate isn't a film's etch rate. The functionals' values are def2-TZVPD single points by PySCF 2.15.1, in SMD water unless another continuum is named, on B3LYP-D4's structures, which a learned potential proposed, and with B3LYP-D4's vibrations. Any CCSD(T) is Psi4 1.11's DLPNO, with MP2's correction to the basis limit and ωB97M-V's solvation. The separate reactants are the cluster alone, and the etchant with its waters, each at 1 mol/L but for water, which is pure. Every method's barrier is along the path whose top is the lowest found by ωB97M-V, though it may start from a minimum beside that path, and every method's highest free energy is on that same path, which needn't be the lowest by the other methods. These calculations missed their check against measurements. ωB97M-V's barriers are 13 kJ/mol (17%) off on average for molecules in water, and order 49 of 53 clearly different pairs rightly, but its differences are about as far off as the measured ones are large. Against films' etch rates it's 27 kJ/mol (30%) off for Si, Ge and their compounds, and 44 (54%) too low for metals' oxides. It orders only 24 of 35 clear pairs of films rightly, and wrongly makes nitride faster than silica in dilute HF, and Ge slower than Si in H₂O₂."], "members": [{"member": "Si(OH)₃–OSiH₃", "note": "Associative.", "ωB97M-V": 112.5, "PBE0-D3(BJ)": 109.2, "r²SCAN-D4": 100.1, "LC-ωPBE-D3(BJ)": 112.3, "CCSD(T)": 121.7, "ωB97M-V in C-PCM": 117.2}, {"member": "Si(CH₃)(OH)₂–OSiH₃", "note": "Direct.", "ωB97M-V": 128.6, "PBE0-D3(BJ)": 124.2, "r²SCAN-D4": 115.4, "LC-ωPBE-D3(BJ)": 128.3, "CCSD(T)": 137.3, "ωB97M-V in C-PCM": 131.1}], "agreement": {"margin": 4.0, "all methods": {"on_each_member's_sign": {"agree": 2, "disagree": 0}, "on_each_pair's_order": {"agree": 1, "disagree": 0}}, "PBE0-D3(BJ) against ωB97M-V": {"on_each_member's_sign": {"agree": 2, "disagree": 0}, "on_each_pair's_order": {"agree": 1, "disagree": 0}, "mean_difference": -3.85, "mean_absolute_difference_as_percent_of_the_mean_size": 3.2, "mean_absolute_difference_in_changes_between_members_as_percent_of_their_mean_size": 6.8}, "r²SCAN-D4 against ωB97M-V": {"on_each_member's_sign": {"agree": 2, "disagree": 0}, "on_each_pair's_order": {"agree": 1, "disagree": 0}, "mean_difference": -12.8, "mean_absolute_difference_as_percent_of_the_mean_size": 10.6, "mean_absolute_difference_in_changes_between_members_as_percent_of_their_mean_size": 5.0}, "LC-ωPBE-D3(BJ) against ωB97M-V": {"on_each_member's_sign": {"agree": 2, "disagree": 0}, "on_each_pair's_order": {"agree": 1, "disagree": 0}, "mean_difference": -0.25, "mean_absolute_difference_as_percent_of_the_mean_size": 0.2, "mean_absolute_difference_in_changes_between_members_as_percent_of_their_mean_size": 0.6}, "CCSD(T) against ωB97M-V": {"on_each_member's_sign": {"agree": 2, "disagree": 0}, "on_each_pair's_order": {"agree": 1, "disagree": 0}, "mean_difference": 8.95, "mean_absolute_difference_as_percent_of_the_mean_size": 7.4, "mean_absolute_difference_in_changes_between_members_as_percent_of_their_mean_size": 3.1}, "ωB97M-V in C-PCM against ωB97M-V": {"on_each_member's_sign": {"agree": 2, "disagree": 0}, "on_each_pair's_order": {"agree": 1, "disagree": 0}, "mean_difference": 3.6, "mean_absolute_difference_as_percent_of_the_mean_size": 3.0, "mean_absolute_difference_in_changes_between_members_as_percent_of_their_mean_size": 13.7}}}, {"quantity": "the path's highest free energy above the separate reactants at 25 °C, in kJ/mol", "methods_and_checks": ["Each cluster is a free molecule, whose name gives the bond that breaks after a dash, or as atoms 1 and 2 of its SMILES, and one step's rate isn't a film's etch rate. The functionals' values are def2-TZVPD single points by PySCF 2.15.1, in SMD water unless another continuum is named, on B3LYP-D4's structures, which a learned potential proposed, and with B3LYP-D4's vibrations. Any CCSD(T) is Psi4 1.11's DLPNO, with MP2's correction to the basis limit and ωB97M-V's solvation. The separate reactants are the cluster alone, and the etchant with its waters, each at 1 mol/L but for water, which is pure. Every method's barrier is along the path whose top is the lowest found by ωB97M-V, though it may start from a minimum beside that path, and every method's highest free energy is on that same path, which needn't be the lowest by the other methods. These calculations missed their check against measurements. ωB97M-V's barriers are 13 kJ/mol (17%) off on average for molecules in water, and order 49 of 53 clearly different pairs rightly, but its differences are about as far off as the measured ones are large. Against films' etch rates it's 27 kJ/mol (30%) off for Si, Ge and their compounds, and 44 (54%) too low for metals' oxides. It orders only 24 of 35 clear pairs of films rightly, and wrongly makes nitride faster than silica in dilute HF, and Ge slower than Si in H₂O₂."], "members": [{"member": "Si(OH)₃–OSiH₃", "ωB97M-V": 112.5, "PBE0-D3(BJ)": 109.2, "r²SCAN-D4": 100.1, "LC-ωPBE-D3(BJ)": 112.3, "CCSD(T)": 121.7, "ωB97M-V in C-PCM": 117.2}, {"member": "Si(CH₃)(OH)₂–OSiH₃", "ωB97M-V": 128.6, "PBE0-D3(BJ)": 124.2, "r²SCAN-D4": 115.4, "LC-ωPBE-D3(BJ)": 128.3, "CCSD(T)": 137.3, "ωB97M-V in C-PCM": 131.1}], "agreement": {"margin": 4.0, "all methods": {"on_each_member's_sign": {"agree": 2, "disagree": 0}, "on_each_pair's_order": {"agree": 1, "disagree": 0}}, "PBE0-D3(BJ) against ωB97M-V": {"on_each_member's_sign": {"agree": 2, "disagree": 0}, "on_each_pair's_order": {"agree": 1, "disagree": 0}, "mean_difference": -3.85, "mean_absolute_difference_as_percent_of_the_mean_size": 3.2, "mean_absolute_difference_in_changes_between_members_as_percent_of_their_mean_size": 6.8}, "r²SCAN-D4 against ωB97M-V": {"on_each_member's_sign": {"agree": 2, "disagree": 0}, "on_each_pair's_order": {"agree": 1, "disagree": 0}, "mean_difference": -12.8, "mean_absolute_difference_as_percent_of_the_mean_size": 10.6, "mean_absolute_difference_in_changes_between_members_as_percent_of_their_mean_size": 5.0}, "LC-ωPBE-D3(BJ) against ωB97M-V": {"on_each_member's_sign": {"agree": 2, "disagree": 0}, "on_each_pair's_order": {"agree": 1, "disagree": 0}, "mean_difference": -0.25, "mean_absolute_difference_as_percent_of_the_mean_size": 0.2, "mean_absolute_difference_in_changes_between_members_as_percent_of_their_mean_size": 0.6}, "CCSD(T) against ωB97M-V": {"on_each_member's_sign": {"agree": 2, "disagree": 0}, "on_each_pair's_order": {"agree": 1, "disagree": 0}, "mean_difference": 8.95, "mean_absolute_difference_as_percent_of_the_mean_size": 7.4, "mean_absolute_difference_in_changes_between_members_as_percent_of_their_mean_size": 3.1}, "ωB97M-V in C-PCM against ωB97M-V": {"on_each_member's_sign": {"agree": 2, "disagree": 0}, "on_each_pair's_order": {"agree": 1, "disagree": 0}, "mean_difference": 3.6, "mean_absolute_difference_as_percent_of_the_mean_size": 3.0, "mean_absolute_difference_in_changes_between_members_as_percent_of_their_mean_size": 13.7}}}, {"quantity": "the free energy of the whole reaction with the neutral reagent, between separate molecules with no explicit water at 25 °C, in kJ/mol", "methods_and_checks": ["Each cluster is a free molecule, whose name gives the bond that breaks after a dash, or as atoms 1 and 2 of its SMILES, and one step's rate isn't a film's etch rate. The functionals' values are def2-TZVPD single points by PySCF 2.15.1, in SMD water unless another continuum is named, on B3LYP-D4's structures, which a learned potential proposed, and with B3LYP-D4's vibrations. Any CCSD(T) is Psi4 1.11's DLPNO, with MP2's correction to the basis limit and ωB97M-V's solvation. The separate reactants are the cluster alone, and the etchant with its waters, each at 1 mol/L but for water, which is pure.", "Against eight measured equilibria, ωB97M-V's net reactions are 28 kJ/mol (109%) too favourable for the four in which HF replaces a borate's OH, and 6 (47%) off on average for the rest."], "members": [{"member": "Si(OH)₃–OSiH₃", "ωB97M-V": 4.7, "PBE0-D3(BJ)": 5.0, "r²SCAN-D4": 3.9, "LC-ωPBE-D3(BJ)": 6.6, "CCSD(T)": 7.1, "ωB97M-V in C-PCM": 5.4}, {"member": "Si(CH₃)(OH)₂–OSiH₃", "ωB97M-V": 4.8, "PBE0-D3(BJ)": 5.0, "r²SCAN-D4": 4.0, "LC-ωPBE-D3(BJ)": 6.6, "CCSD(T)": 6.9, "ωB97M-V in C-PCM": 5.6}], "agreement": {"margin": 4.0, "all methods": {"on_each_member's_sign": {"agree": 0, "disagree": 0, "too_close_to_tell": 2}, "on_each_pair's_order": {"agree": 0, "disagree": 0, "too_close_to_tell": 1}}, "PBE0-D3(BJ) against ωB97M-V": {"on_each_member's_sign": {"agree": 2, "disagree": 0}, "on_each_pair's_order": {"agree": 0, "disagree": 0, "too_close_to_tell": 1}, "mean_difference": 0.25, "mean_absolute_difference_as_percent_of_the_mean_size": 5.3, "mean_absolute_difference_in_changes_between_members_as_percent_of_their_mean_size": null}, "r²SCAN-D4 against ωB97M-V": {"on_each_member's_sign": {"agree": 0, "disagree": 0, "too_close_to_tell": 2}, "on_each_pair's_order": {"agree": 0, "disagree": 0, "too_close_to_tell": 1}, "mean_difference": -0.8, "mean_absolute_difference_as_percent_of_the_mean_size": 16.8, "mean_absolute_difference_in_changes_between_members_as_percent_of_their_mean_size": null}, "LC-ωPBE-D3(BJ) against ωB97M-V": {"on_each_member's_sign": {"agree": 2, "disagree": 0}, "on_each_pair's_order": {"agree": 0, "disagree": 0, "too_close_to_tell": 1}, "mean_difference": 1.85, "mean_absolute_difference_as_percent_of_the_mean_size": 38.9, "mean_absolute_difference_in_changes_between_members_as_percent_of_their_mean_size": null}, "CCSD(T) against ωB97M-V": {"on_each_member's_sign": {"agree": 2, "disagree": 0}, "on_each_pair's_order": {"agree": 0, "disagree": 0, "too_close_to_tell": 1}, "mean_difference": 2.25, "mean_absolute_difference_as_percent_of_the_mean_size": 47.4, "mean_absolute_difference_in_changes_between_members_as_percent_of_their_mean_size": null}, "ωB97M-V in C-PCM against ωB97M-V": {"on_each_member's_sign": {"agree": 2, "disagree": 0}, "on_each_pair's_order": {"agree": 0, "disagree": 0, "too_close_to_tell": 1}, "mean_difference": 0.75, "mean_absolute_difference_as_percent_of_the_mean_size": 15.8, "mean_absolute_difference_in_changes_between_members_as_percent_of_their_mean_size": null}}}]}